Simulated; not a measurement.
{"material": "A monolayer of SnSiSSe (Si and Se above, Sn and S below), of SnS's type", "series": ["Monolayers of SnS's type, with X and Se above, Sn and S below: the element X changes", "Monolayers of SnS's type, with Si and Se above, X and S below: the element X changes", "Monolayers of SnS's type, with Si and X above, Sn and S below: the element X changes", "Monolayers of SnS's type, with Si and Se above, Sn and X below: the element X changes"], "method": "Plane-wave PAW DFT in VASP, with static nuclei and a dipole correction, for a free-standing layer. It's relaxed in r²SCAN+rVV10 at 500 eV and 10×10 k-points, and everything is relaxed again in each of r²SCAN, PBEsol and LDA. In PBEsol and LDA, in which some of its forms have small gaps, the energies of its path and forms are instead from single points on those structures, with 20×20 k-points. The polar form's lattice is relaxed. HSE06 gives single points on the r²SCAN+rVV10 structures, at 350 eV and 8×8 k-points. Levels are generalised Kohn–Sham ones, on the mesh and the lines of symmetry, or for HSE06 on its mesh and at the main method's edges and valleys. Spin–orbit coupling is left out unless it's named, and starts with spin were tried in r²SCAN+rVV10. The layer's type of structure is assumed, and it may never have been made in that form. The polar form is tested by shaking it and relaxing it again without symmetry, in one cell. A reversal is the same in every cell, on the polar form's lattice. Its path is a climbing-image elastic band without symmetry, by way of the lowest of several forms that lie midway between the polarities. Any other of those that lies under that band's top gets a band too, and the lowest top, to within 1%, is the barrier. It's tested for a lower way beside it, by its curvatures or, if it's a midway form, by a shake. HSE06's barrier is only the highest of its energies at the summits and wells of r²SCAN+rVV10's path, and not its own saddle's. Real layers switch by nuclei and moving walls, so the barrier gives no coercive field or Curie temperature. The FFT grids are set by hand, so that compared runs share them, and VASP warns wherever one is under its accurate size.", "definitions": "The layer has two puckered planes, in a rectangular cell of 4 atoms. Its polar shift is the metals' along x (armchair), against the chalcogens that they face across the layer. The polarisation is the dipole per area, from Berry phases on the straight way from no shift, and the effective charge is a metal's share of that dipole over the shift. The potential's step is the electrostatic potential in the vacuum above less that below, and so is positive where the dipole points up. An electron's vacuum level is that much higher below than above. The barrier is the top of the path over the polar form, with that form's lattice held. A free lattice could instead turn its polar axis by way of the form with the shift along the diagonal, which lies far lower.", "known_errors": ["Against measurements, r²SCAN+rVV10's mean absolute error, as a share of their mean, is 0.4% for lattice constants (16 values; 8% in changes between like cases, with 15 of 16 the right way; mark met); 21% for polar displacements in the types of NbOI₂ and CuInP₂S₆ (8 values, mostly too low; 33% in changes between like cases, with 5 of 5 the right way; mark missed); 5% for the metals' pairing in NbOI₂'s type (3 values, mostly too high; 16% in changes between like cases, with 3 of 3 the right way; mark met); and it's right on whether one cell is polar, antipolar or centred for 17 of 17 compounds (mark met). The marks are our own, and were set beforehand. Nearly all those measurements are of bulk crystals, and some at room temperature. They don't include the lattices of SnS, SnSe, GeS or GeSe, on which the methods differ far more.", "Polarisations and barriers weren't checked against measurements. In an early sample of these monolayers, r²SCAN+rVV10's barriers differ from the RPA's by 4.6% (4 cases, mostly above, and 8% at worst). A barrier depends steeply on the lattice. Repeats with other shakes and four times the search found no lower form, and moved the relaxed barriers by up to 0.2 meV a cell in SnS, GeSe and In₂Se₃, and 2.5 meV (0.9%) in CuInP₂S₆.", "In an early sample, Quantum ESPRESSO differs from VASP by 0.1% (2 cases, mostly below, and 0.8% at worst) in the polarisation, and 3.0% (2 cases, and 47% at worst) in the barrier. Each such percentage is the sum of the differences' sizes over the sum of the values'. A later case can differ by more than the sample's worst.", "Band edges and gaps weren't checked against measurements. These methods' gaps, HSE06's included, are usually under a free layer's quasiparticle gap."], "doubts": ["Some of these results are doubtful; see the notes after them."], "verdict": {"r²SCAN+rVV10": "The polar form is a local minimum.", "r²SCAN": "The polar form is a local minimum.", "PBEsol": "The polar form is a local minimum.", "LDA": "The polar form is a local minimum.", "methods_agree_on_whether_it_has_a_stable_polar_form": "yes", "lower_forms": "Another form, listed below or met on the path of reversal, lies under it by at least 286 meV a cell in r²SCAN+rVV10, 281 meV a cell in r²SCAN, 115 meV a cell in PBEsol and 54 meV a cell in LDA."}, "form_relaxed_from_a_polar_start": {"r²SCAN+rVV10": {"lattice_A": [4.683, 3.708], "thickness_A": 2.7, "polar_shift_A": 0.626}, "r²SCAN": {"lattice_A": [4.8, 3.701], "thickness_A": 2.69, "polar_shift_A": 0.687}, "PBEsol": {"lattice_A": [4.137, 3.901], "thickness_A": 2.66, "polar_shift_A": 0.298}, "LDA": {"lattice_A": [4.086, 3.876], "thickness_A": 2.65, "polar_shift_A": 0.281}, "r²SCAN+rVV10_bonds_A": ["Sn: 2 S at 2.61, 1 Se at 2.72, 2 S at 3.48", "Si: 1 S at 2.29, 2 Se at 2.49"], "polarisation_pC_per_m": {"r²SCAN+rVV10": 500.0, "r²SCAN": 513.0, "PBEsol": 313.0, "LDA": 308.0, "HSE06": 497.0}, "effective_charge_e": {"r²SCAN+rVV10": 4.3, "r²SCAN": 4.1, "PBEsol": 5.3, "LDA": 5.4, "HSE06": 4.3}, "potential's_step_V": {"r²SCAN+rVV10": -0.956, "r²SCAN": -0.975, "PBEsol": -0.862, "LDA": -0.814, "HSE06": -1.006}, "gap_eV": {"r²SCAN+rVV10": 1.103, "r²SCAN": 1.253, "PBEsol": 0.582, "PBEsol with spin–orbit coupling": 0.52, "LDA": 0.555, "HSE06": 1.421}, "valence_and_conduction_edges_against_the_vacuum_above_eV": {"r²SCAN+rVV10": [-5.378, -4.275], "r²SCAN": [-5.533, -4.28], "PBEsol": [-4.601, -4.019], "PBEsol with spin–orbit coupling": [-4.559, -4.04], "LDA": [-4.695, -4.14], "HSE06": [-5.588, -4.167]}, "their_places": {"r²SCAN+rVV10": ["0.82 of the way from Γ to X", "0.12 of the way from Y to S"], "PBEsol with spin–orbit coupling": ["0.80 of the way from Γ to X", "0.81 of the way from Γ to Y"], "HSE06": ["0.82 of the way from Γ to X", "0.12 of the way from Y to S"]}}, "other_forms'_energies_on_that_lattice_meV_per_cell": {"with no polar shift": {"r²SCAN+rVV10": 618.72, "r²SCAN": 769.64, "PBEsol": 72.79, "LDA": 60.93, "HSE06": 647.84}, "with the shift turned along y": {"r²SCAN+rVV10": 599.97, "r²SCAN": 736.54, "PBEsol": 55.87, "LDA": 46.55}, "with the cell's two metals shifted opposite ways": {"r²SCAN+rVV10": 234.24, "r²SCAN": 245.15, "PBEsol": "relaxes to the polar form", "LDA": "relaxes to the polar form"}, "relaxed from a start with the two planes slid opposite ways, and the metals close together between the chalcogens": {"r²SCAN+rVV10": -285.6, "r²SCAN": -281.35, "PBEsol": -114.53, "LDA": -53.67}}, "other_forms'_energies_on_their_own_lattices_meV_per_cell": {"with no polar shift": {"r²SCAN+rVV10": 178.56, "r²SCAN": 216.92, "PBEsol": 41.73, "LDA": 36.29}, "with the shift along the diagonal": {"r²SCAN+rVV10": 101.99, "r²SCAN": 128.88, "PBEsol": 14.22, "LDA": 12.59}}, "reversal_with_the_lattice_held": {"barrier_meV_per_cell": {"r²SCAN+rVV10": 538.82, "r²SCAN": 637.37, "PBEsol": 55.81, "LDA": 46.38, "HSE06": 545.77}, "methods_agree_that_the_top_is_above_the_polar_form": "yes", "route": {"r²SCAN+rVV10": "Relaxed along its whole length. At its top the upper and lower metals' shifts are 0.05 and −0.42 Å along x, and their mean is 0.23 Å along y.", "r²SCAN": "Relaxed along its whole length. At its top the upper and lower metals' shifts are 0.02 and −0.47 Å along x, and their mean is 0.27 Å along y.", "PBEsol": "Relaxed along its whole length. At its top the shift is turned along y.", "LDA": "Relaxed along its whole length. At its top the shift is turned along y."}, "r²SCAN+rVV10_path": {"distance_over_all_atoms_A": [0.0, 0.27, 0.55, 0.86, 1.07, 1.28, 1.62, 1.87, 2.09, 2.29], "energy_meV_per_cell": [0.0, 115.1, 292.1, 262.9, 243.2, 347.7, 538.8, 358.4, 115.7, 0.0], "polar_shift_A": [0.63, 0.48, 0.29, 0.1, 0.04, 0.02, -0.19, -0.38, -0.5, -0.63], "bonds_at_the_top_A": ["Sn: 1 Se at 2.65, 1 S at 2.67, 1 S at 2.69, 1 S at 3.35, 1 S at 3.36", "Si: 1 S at 2.24, 1 Se at 2.68, 1 Se at 2.78, 1 Se at 3.24, 1 Se at 3.33"], "largest_force_left_at_the_top_eV_per_A": 0.017}}, "other_forms_in_larger_cells": {"search": "The learned potential PET-MAD relaxed 96 shaken starts in cells of 1×1, 2×1, 1×2, 3×1 and 2×2, on the polar form's lattice. r²SCAN+rVV10 then roughly relaxed its lowest other forms, which can lead back to one that is listed above.", "r²SCAN+rVV10": [{"cell": "2×2", "energy_over_the_polar_form_meV_per_cell": -100.0, "space_group_within_0.1_A": "P1", "size_of_its_step_V": 0.6, "thickness_A": 3.43}, {"cell": "2×2", "energy_over_the_polar_form_meV_per_cell": -99.0, "space_group_within_0.1_A": "P1", "size_of_its_step_V": 0.67, "thickness_A": 3.47}]}, "r²SCAN+rVV10_structure_relaxed_from_a_polar_start": {"cell_A": [[4.6831, 0.0, 0.0], [0.0, 3.7079, 0.0], [0.0, 0.0, 17.0]], "fractional_positions": {"Si": "0.1020 0.0000 0.5794", "Sn": "0.6225 0.5000 0.4206", "Se": "0.4549 0.5000 0.5735", "S": "0.0024 0.0000 0.4477"}}, "notes_on_the_results": {"doubts": ["In r²SCAN+rVV10 and r²SCAN the Berry phase can't be followed from no shift, as when the gap closes on the way. A polarisation is then given only if its last points are smooth, on the smallest branch that points the way in which it grows.", "In r²SCAN+rVV10 and r²SCAN the gap closes with no polar shift or at the top, so those energies depend more on the k-mesh."]}, "run_times": ["r²SCAN+rVV10 relaxation in VASP, 2 runs (4 atoms): 757 to 1,161 s each on 8 vCPUs (AMD EPYC).", "r²SCAN+rVV10 relaxation in VASP, 10 runs (4 atoms): 201 to 786 s each on 16 vCPUs (AMD EPYC, Intel Xeon).", "r²SCAN+rVV10 single point and bands in VASP (4 atoms): 137 s on 32 vCPUs (AMD EPYC).", "r²SCAN+rVV10 elastic band in VASP, 2 runs (4 atoms): 1,649 to 1,970 s each on 32 vCPUs (Intel Xeon).", "r²SCAN+rVV10 Berry phases in VASP (4 atoms): 487 s on 32 vCPUs (Intel Xeon).", "r²SCAN relaxation in VASP, 10 runs (4 atoms): 149 to 1,074 s each on 16 vCPUs (AMD EPYC).", "r²SCAN single point and bands in VASP (4 atoms): 102 s on 32 vCPUs (AMD EPYC).", "r²SCAN relaxation in VASP (4 atoms): 332 s on 8 vCPUs (AMD EPYC).", "r²SCAN elastic band in VASP, 2 runs (4 atoms): 1,052 to 1,902 s each on 32 vCPUs (AMD EPYC, Intel Xeon).", "r²SCAN Berry phases in VASP (4 atoms): 380 s on 32 vCPUs (AMD EPYC).", "PBEsol relaxation in VASP, 9 runs (4 atoms): 42 to 657 s each on 8 vCPUs (AMD EPYC, Intel Xeon).", "PBEsol single point and bands in VASP (4 atoms): 74 s on 16 vCPUs (AMD EPYC).", "PBEsol single point and bands with spin–orbit coupling in VASP (4 atoms): 309 s on 32 vCPUs (AMD EPYC).", "PBEsol relaxation in VASP, 2 runs (4 atoms): 215 to 295 s each on 16 vCPUs (AMD EPYC).", "PBEsol elastic band in VASP (4 atoms): 853 s on 32 vCPUs (AMD EPYC).", "PBEsol Berry phases in VASP (4 atoms): 239 s on 16 vCPUs (AMD EPYC).", "PBEsol single points in VASP, 9 runs (4 atoms): 42 to 145 s each on 16 vCPUs (AMD EPYC, Intel Xeon).", "PBEsol single points in VASP, 9 runs (4 atoms): 65 to 123 s each on 32 vCPUs (AMD EPYC, Intel Xeon).", "LDA relaxation in VASP, 9 runs (4 atoms): 66 to 1,155 s each on 8 vCPUs (AMD EPYC, Intel Xeon).", "LDA single point and bands in VASP (4 atoms): 100 s on 16 vCPUs (AMD EPYC).", "LDA relaxation in VASP, 2 runs (4 atoms): 206 to 555 s each on 16 vCPUs (AMD EPYC).", "LDA elastic band in VASP (4 atoms): 541 s on 32 vCPUs (AMD EPYC).", "LDA Berry phases in VASP (4 atoms): 244 s on 16 vCPUs (AMD EPYC).", "LDA single points in VASP, 9 runs (4 atoms): 66 to 226 s each on 16 vCPUs (AMD EPYC, Intel Xeon).", "LDA single points in VASP, 9 runs (4 atoms): 66 to 93 s each on 32 vCPUs (AMD EPYC, Intel Xeon).", "HSE06 single point in VASP, 5 runs (4 atoms): 531 to 3,969 s each on 32 vCPUs (AMD EPYC).", "r²SCAN+rVV10 single points with spin in VASP, 2 runs (4 atoms): 410 to 487 s each on 16 vCPUs (AMD EPYC).", "HSE06 Berry phases in VASP (4 atoms): 801 s on 16 vCPUs (AMD EPYC).", "a search for other forms with the learned potential PET-MAD (16 atoms): 73 s on 16 vCPUs (AMD EPYC).", "r²SCAN+rVV10 relaxation in VASP, 2 runs (16 atoms): 294 to 743 s each on 32 vCPUs (AMD EPYC, Intel Xeon).", "r²SCAN+rVV10 single points in VASP (16 atoms): 234 s on 16 vCPUs (AMD EPYC)."]}